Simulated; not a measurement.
{"material": "amorphous SiO₂/largely crystalline HfO₂ with an oxide layer of 75% Ce and 25% V", "family": "dipole layers between amorphous silica and largely crystalline hafnia", "design": {"dopant": "V", "codopant": "Ce", "share": 75}, "added_cations_1e14_per_cm2": {"Ce": 5.44, "V": 1.81}, "method": "Learned potentials made this structure. NEP89 quenched the two films, and PET-MAD relaxed them, and then, with every mass set to 25 u, melted the middle of the stack at 5000 K, held it at 3200 K for 4.5 ps, cooled it to 1400 K in 9 ps and then to 100 K, and relaxed it. r²SCAN at 500 eV (PAW, Γ point, dipole correction) then relaxed it for up to 12 steps, towards 0.12 eV/Å. Atoms tagged 0 stayed where the potentials put them, and those tagged 2 moved as one body. The undoped stacks' and crystalline oxides' values were calculated beforehand in the DFT code, with the same PAW files. A threshold shift is the vacuum step of a blank, which is the same stack with a layer of HfO₂, less this stack's.", "check_against_measurements": "This method missed its check: for six elements, differences between mean shifts were 0.32 V off, where 0.25 was allowed and predicting no change gives 0.44. That supports a large change's direction, and not its size. The other quantities are unchecked. No measured shift was compared for Ce. No measured shift was compared for V.", "limits": "There is no silicon channel, gate metal or fixed charge, and the layer was put at the interface by hand. The potentials have no explicit long-range electrostatics. PET-MAD's energies favour large dipoles more than r²SCAN's do, so it probably exaggerates differences between layers. The slab's free faces can set its gap. The melt's height is fixed by an assumed volume for each oxide, which the added thickness mostly repeats.", "note": "This is one small glass. Its step scatters from glass to glass by 0.6 to 1.2 V, depending on the layer, so only the mean of many is a prediction. A state's shares are as the DFT code divides it among the atoms, and another division would give other shares.", "zero_of_the_shifts": "The blank only adds HfO₂ to HfO₂, which should shift nothing, yet its vacuum step lies 0.26 ± 0.05 V from that of the stack with no layer, for an unknown cause. So the zero of these shifts is unsure by about that much, and those from the blank were mostly more negative than the measured ones.", "threshold_shift_of_all_cells_V": {"mean": -0.461, "standard_error": 0.061, "cells": 122, "mean_from_the_stack_with_no_layer": -0.198}, "r2SCAN": {"vacuum_step_hafnia_less_silica_eV": -1.557, "slab_gap_eV": 1.477, "highest_filled_state_shares": {"O": 0.95, "Si": 0.0, "Hf": 0.05, "Ce": 0.0, "V": 0.0}, "lowest_empty_state_shares": {"O": 0.03, "Si": 0.0, "Hf": 0.0, "Ce": 0.97, "V": 0.0}, "threshold_shift_V": -0.088, "largest_force_left_eV_per_angstrom": 0.054, "dopants": {"Ce": {"effective_coordination_number": 5.55, "oxygen_bond_angstrom": 2.255, "share_of_its_oxygens_on_Si": 0.23, "share_of_its_oxygens_on_Hf": 0.5}, "V": {"effective_coordination_number": 3.96, "oxygen_bond_angstrom": 1.709, "share_of_its_oxygens_on_Si": 0.0, "share_of_its_oxygens_on_Hf": 0.12}}, "Si_O_Si_bridges": 45, "oxygens_on_one_Si": 6, "O_O_bonds": 0}, "structure_from_the_learned_potentials": {"cell_angstrom": [10.5, 10.5, 29.0], "elements": "O Si Si O O Si Si O O Si O O Si O O O O O Si O O O O O O O O O Si O O Si O O O Si Si O O O Si O O O Si O O Si O O Si Si Si O Si O O O O Si O O Si Si Si O Si Si O O O O O O Hf O Hf Hf O O O O Hf Hf O Hf O O O O O O Hf Hf O O Hf Hf O O Hf O O Hf Hf O O O O Hf Hf O O Hf O O Hf O O O O O Hf O O Hf O Hf O Hf O O O O Hf O O O Hf O O O O Hf Ce O V O O O O Ce Ce O O O O O O Ce Ce O Ce V O O O O O", "tags": "0111010000010110100011110101010100000000111101111010001110010101110110011122112221212211122212112211221222211112112111221212121112222212112211211111111111111111111111111", "positions_angstrom": [[0.079, 10.281, 7.364], [5.361, 3.638, 12.684], [8.108, 3.359, 11.178], [0.967, 3.607, 9.51], [1.404, 2.57, 7.16], [6.718, 3.162, 8.819], [5.028, 10.358, 6.728], [2.867, 2.865, 5.05], [10.083, 4.404, 7.383], [9.795, 4.608, 5.772], [2.537, 8.238, 8.132], [6.658, 3.304, 11.807], [1.362, 2.436, 5.538], [7.318, 3.617, 16.605], [4.357, 0.334, 10.771], [9.0, 10.304, 5.204], [6.04, 4.535, 9.368], [5.268, 10.115, 8.307], [1.043, 3.939, 7.96], [8.203, 4.44, 5.421], [8.753, 9.277, 9.153], [10.429, 0.079, 17.185], [0.665, 2.078, 11.649], [0.613, 8.734, 9.893], [4.459, 1.349, 6.424], [0.007, 6.457, 12.369], [0.972, 0.906, 5.148], [1.43, 3.924, 15.993], [0.024, 10.211, 5.726], [9.753, 2.366, 18.034], [4.045, 9.175, 6.195], [3.614, 1.342, 11.796], [6.815, 3.069, 7.204], [0.403, 8.743, 5.205], [2.076, 5.134, 7.565], [9.358, 0.05, 8.416], [3.682, 5.298, 7.787], [0.218, 3.483, 5.011], [10.279, 6.094, 5.322], [7.656, 1.917, 5.085], [5.093, 5.438, 10.363], [8.762, 7.594, 10.995], [3.167, 8.519, 15.642], [6.648, 9.884, 10.636], [0.621, 7.326, 5.945], [3.804, 5.554, 9.377], [2.984, 2.465, 10.789], [5.62, 0.288, 9.754], [2.617, 0.398, 12.648], [2.228, 7.192, 5.734], [9.609, 8.878, 10.476], [4.264, 2.882, 5.896], [7.805, 0.562, 5.95], [8.265, 0.832, 7.495], [9.945, 1.141, 11.162], [5.99, 1.827, 9.379], [8.16, 3.221, 9.558], [6.435, 10.212, 5.946], [4.238, 3.925, 7.153], [1.386, 6.177, 11.507], [4.31, 6.599, 7.033], [1.218, 6.383, 9.881], [3.308, 7.849, 6.743], [1.581, 3.216, 10.938], [1.181, 7.642, 8.826], [9.951, 1.048, 9.543], [7.058, 3.302, 5.633], [8.924, 6.301, 12.069], [4.496, 2.255, 12.829], [5.545, 3.432, 5.016], [0.199, 7.421, 7.53], [5.8, 4.272, 14.092], [4.382, 7.285, 20.32], [9.469, 8.238, 17.352], [4.146, 3.796, 22.463], [0.264, 3.798, 23.937], [5.769, 8.898, 19.926], [3.284, 0.246, 18.408], [5.561, 5.55, 21.98], [3.032, 5.545, 22.175], [2.706, 0.294, 23.985], [2.391, 1.506, 17.013], [6.81, 2.045, 23.563], [0.32, 5.546, 19.891], [8.283, 5.546, 22.175], [6.81, 9.044, 23.563], [1.818, 6.78, 19.907], [4.772, 0.295, 20.256], [4.53, 3.589, 16.353], [7.955, 7.294, 23.987], [5.515, 3.798, 23.935], [5.559, 2.048, 21.978], [0.731, 8.705, 16.552], [1.561, 9.043, 23.565], [6.975, 5.773, 18.052], [9.614, 3.764, 20.352], [1.56, 5.544, 23.566], [4.147, 7.296, 22.464], [9.525, 7.114, 20.289], [7.803, 9.581, 13.633], [1.56, 2.045, 23.563], [0.265, 0.298, 23.936], [4.571, 1.936, 18.283], [9.398, 3.796, 22.463], [9.397, 7.297, 22.463], [0.264, 7.3, 23.939], [0.31, 2.049, 21.98], [5.84, 7.753, 15.885], [9.517, 0.551, 20.113], [8.368, 7.224, 18.674], [5.641, 5.574, 19.753], [3.033, 9.044, 22.175], [0.867, 7.474, 14.814], [1.829, 5.825, 15.436], [7.956, 0.294, 23.986], [9.568, 1.354, 14.351], [8.712, 0.249, 18.248], [4.407, 3.802, 20.246], [2.705, 7.292, 23.988], [3.032, 2.047, 22.174], [9.533, 5.456, 18.276], [8.282, 9.046, 22.175], [5.705, 2.215, 19.92], [2.706, 3.795, 23.989], [7.47, 9.265, 18.867], [9.396, 0.296, 22.462], [4.476, 8.97, 18.419], [8.29, 3.847, 18.361], [1.133, 10.088, 15.023], [4.146, 0.296, 22.462], [5.514, 0.3, 23.936], [0.312, 5.55, 21.981], [8.283, 2.047, 22.173], [5.514, 7.299, 23.939], [3.059, 7.405, 18.597], [0.311, 9.049, 21.979], [8.819, 4.774, 11.525], [7.844, 0.355, 16.269], [6.811, 5.544, 23.565], [5.561, 9.049, 21.98], [6.909, 3.912, 19.851], [4.264, 5.724, 18.151], [7.956, 3.794, 23.988], [0.347, 2.085, 19.848], [2.167, 8.978, 13.479], [2.05, 1.091, 19.656], [4.763, 8.964, 15.377], [2.013, 9.145, 18.062], [4.592, 4.705, 11.723], [1.678, 4.592, 11.795], [4.742, 9.02, 13.634], [6.51, 8.356, 12.148], [3.026, 3.636, 17.857], [6.796, 1.545, 14.273], [9.837, 10.054, 11.615], [5.72, 6.864, 10.807], [1.706, 6.664, 17.188], [6.854, 7.175, 20.132], [7.733, 6.693, 13.064], [6.023, 1.914, 16.342], [0.592, 1.689, 15.895], [8.704, 1.967, 11.749], [5.649, 5.443, 15.875], [8.08, 0.501, 14.517], [4.874, 0.02, 16.18], [2.41, 7.229, 12.171], [1.464, 3.87, 19.279], [3.707, 5.884, 15.104], [7.209, 1.675, 18.585]]}, "structure_after_r2SCAN": {"cell_angstrom": [10.5, 10.5, 29.0], "elements": "O Si Si O O Si Si O O Si O O Si O O O O O Si O O O O O O O O O Si O O Si O O O Si Si O O O Si O O O Si O O Si O O Si Si Si O Si O O O O Si O O Si Si Si O Si Si O O O O O O Hf O Hf Hf O O O O Hf Hf O Hf O O O O O O Hf Hf O O Hf Hf O O Hf O O Hf Hf O O O O Hf Hf O O Hf O O Hf O O O O O Hf O O Hf O Hf O Hf O O O O Hf O O O Hf O O O O Hf Ce O V O O O O Ce Ce O O O O O O Ce Ce O Ce V O O O O O", "tags": "0111010000010110100011110101010100000000111101111010001110010101110110011122112221212211122212112211221222211112112111221212121112222212112211211111111111111111111111111", "positions_angstrom": [[0.079, 10.281, 7.364], [5.418, 3.602, 12.625], [8.185, 3.368, 11.126], [0.98, 3.585, 9.509], [1.404, 2.57, 7.16], [6.752, 3.126, 8.811], [5.028, 10.358, 6.728], [2.867, 2.865, 5.05], [10.083, 4.404, 7.383], [9.795, 4.608, 5.772], [2.537, 8.238, 8.132], [6.738, 3.386, 11.755], [1.362, 2.436, 5.538], [7.38, 3.399, 16.488], [4.388, 0.287, 10.754], [9.0, 10.304, 5.204], [6.02, 4.472, 9.336], [5.268, 10.115, 8.307], [1.043, 3.939, 7.96], [8.203, 4.44, 5.421], [8.765, 9.265, 9.143], [10.491, -0.14, 17.106], [0.692, 2.047, 11.647], [0.632, 8.713, 9.898], [4.459, 1.349, 6.424], [0.087, 6.484, 12.318], [0.972, 0.906, 5.148], [1.478, 3.719, 15.923], [0.024, 10.211, 5.726], [9.782, 2.119, 17.894], [4.045, 9.175, 6.195], [3.652, 1.295, 11.774], [6.815, 3.069, 7.204], [0.403, 8.743, 5.205], [2.076, 5.134, 7.565], [9.358, 0.05, 8.416], [3.682, 5.298, 7.787], [0.218, 3.483, 5.011], [10.279, 6.094, 5.322], [7.656, 1.917, 5.085], [5.105, 5.38, 10.331], [8.8, 7.564, 10.958], [3.206, 8.334, 15.588], [6.675, 9.832, 10.622], [0.621, 7.326, 5.945], [3.8, 5.534, 9.38], [3.005, 2.42, 10.78], [5.658, 0.253, 9.749], [2.671, 0.358, 12.652], [2.228, 7.192, 5.734], [9.625, 8.867, 10.459], [4.264, 2.882, 5.896], [7.805, 0.562, 5.95], [8.265, 0.832, 7.495], [9.967, 1.124, 11.151], [6.073, 1.784, 9.409], [8.207, 3.245, 9.511], [6.435, 10.212, 5.946], [4.238, 3.925, 7.153], [1.447, 6.138, 11.454], [4.31, 6.599, 7.033], [1.236, 6.352, 9.842], [3.308, 7.849, 6.743], [1.606, 3.18, 10.923], [1.188, 7.63, 8.814], [9.966, 1.041, 9.536], [7.058, 3.302, 5.633], [9.01, 6.271, 12.014], [4.587, 2.203, 12.765], [5.545, 3.432, 5.016], [0.199, 7.421, 7.53], [5.865, 4.182, 14.05], [4.394, 7.047, 20.165], [9.486, 8.038, 17.24], [4.139, 3.539, 22.31], [0.257, 3.542, 23.785], [5.778, 8.651, 19.781], [3.322, 0.007, 18.3], [5.555, 5.294, 21.828], [3.025, 5.289, 22.022], [2.699, 0.038, 23.833], [2.439, 1.302, 16.908], [6.803, 1.788, 23.411], [0.331, 5.297, 19.75], [8.276, 5.289, 22.023], [6.804, 8.788, 23.411], [1.852, 6.486, 19.762], [4.762, 0.043, 20.098], [4.606, 3.387, 16.279], [7.948, 7.037, 23.834], [5.508, 3.542, 23.783], [5.552, 1.792, 21.825], [0.758, 8.505, 16.468], [1.554, 8.786, 23.412], [6.973, 5.557, 17.923], [9.605, 3.508, 20.19], [1.554, 5.288, 23.413], [4.14, 7.039, 22.312], [9.545, 6.869, 20.14], [7.861, 9.42, 13.529], [1.554, 1.788, 23.411], [0.258, 0.042, 23.784], [4.614, 1.692, 18.14], [9.391, 3.539, 22.311], [9.39, 7.04, 22.311], [0.257, 7.043, 23.787], [0.303, 1.793, 21.827], [5.905, 7.57, 15.768], [9.528, 0.299, 19.968], [8.38, 6.997, 18.55], [5.659, 5.338, 19.628], [3.026, 8.788, 22.023], [0.926, 7.323, 14.709], [1.832, 5.621, 15.305], [7.949, 0.038, 23.833], [9.643, 1.178, 14.222], [8.738, -0.01, 18.119], [4.41, 3.551, 20.072], [2.698, 7.036, 23.835], [3.025, 1.791, 22.022], [9.541, 5.224, 18.132], [8.276, 8.79, 22.023], [5.731, 1.968, 19.777], [2.7, 3.538, 23.836], [7.483, 9.024, 18.736], [9.389, 0.04, 22.31], [4.515, 8.716, 18.25], [8.335, 3.598, 18.256], [1.19, 9.924, 14.957], [4.139, 0.04, 22.31], [5.507, 0.043, 23.783], [0.305, 5.293, 21.828], [8.276, 1.79, 22.021], [5.507, 7.042, 23.786], [3.071, 7.168, 18.465], [0.304, 8.792, 21.827], [8.971, 4.743, 11.47], [7.905, 0.183, 16.123], [6.804, 5.288, 23.412], [5.554, 8.792, 21.828], [6.914, 3.673, 19.707], [4.282, 5.486, 18.018], [7.95, 3.538, 23.835], [0.37, 1.828, 19.718], [2.234, 8.874, 13.418], [2.08, 0.855, 19.53], [4.802, 8.778, 15.313], [2.03, 8.912, 17.992], [4.605, 4.672, 11.708], [1.705, 4.556, 11.786], [4.76, 8.894, 13.577], [6.543, 8.249, 12.096], [3.085, 3.413, 17.779], [6.867, 1.396, 14.133], [9.846, 10.04, 11.597], [5.792, 6.788, 10.728], [1.712, 6.447, 17.058], [6.874, 6.936, 20.01], [7.808, 6.604, 13.012], [6.066, 1.73, 16.213], [0.637, 1.507, 15.818], [8.719, 1.957, 11.708], [5.7, 5.282, 15.855], [8.145, 0.353, 14.388], [4.922, -0.173, 16.086], [2.527, 7.153, 12.085], [1.46, 3.603, 19.144], [3.708, 5.682, 15.072], [7.244, 1.432, 18.454]]}, "run_times": ["melt and quench of 2 cells with the learned potential PET-MAD, 64 runs (169 atoms): 2,076 to 7,426 s each on 4 vCPUs (AMD EPYC, Intel Xeon).", "r²SCAN relaxation, 126 runs (169 atoms): 527 to 4,284 s each on 16 vCPUs (AMD EPYC, Intel Xeon).", "HSE06 single point, 4 runs (169 atoms): 1,064 to 1,341 s each on 16 vCPUs (AMD EPYC, Intel Xeon).", "r²SCAN relaxation, with no result as it passed its time limit: 21,604 s on 16 vCPUs (Intel Xeon)."]}